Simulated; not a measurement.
{"formula": "NaBeVO4", "space_group": "I-4", "property": "refractive index and optical absorption", "method": {"name": "r²SCAN by independent particles, moved to HSE06's gap, without excitons, local fields, phonons or spin–orbit coupling", "program": "dft", "known_error": "In our tests on 54 crystals with direct gaps over 1.2 eV, it missed the refractive index measured below the gap by 3% on average, while Abbe numbers were about a quarter too high, and absorption near the edge was often only half the measured."}, "notes": ["The onsets share the error of HSE06's gap. In our tests on 35 oxides of early transition metals to which it gave over 4 eV, HSE06's gap was always wider than the measured one, mostly an edge of absorption, by 1.0 eV on average.", "Coordinates of k are in the reciprocal axes of the conventional cell.", "The remaining notes are on the crystal's structure and ground state.", "In a chromate or an alkali metal's vanadate, the gap in r²SCAN can be too wide, as four were by 15 to 23% in our tests."], "structure": {"cell": {"a": 4.905, "c": 7.45}, "sites": [["Na", "2a", 0, 0, 0], ["Be", "2c", 0, 0.5, 0.25], ["V", "2b", 0, 0, 0.5], ["O", "8g", 0.1291, 0.2585, 0.3719]], "relaxed_in": "r²SCAN", "starting_structure": "a calculated one from the Alexandria database"}, "values": {"refractive_index_at_long_wavelengths": 1.82, "electronic_permittivity": 3.32, "refractive_index_at_589_nm": 1.87, "refractive_index_at_589_nm_by_polarisation": {"across c": 1.88, "along c": 1.84}, "birefringence_at_long_wavelengths": 0.028, "birefringence_at_589_nm": 0.032, "abbe_number": 27, "onset_of_direct_absorption_at_1_per_μm_eV": 5.35, "onset_above_band_gap_eV": 0.07, "onset_of_direct_absorption_at_10_per_μm_eV": 5.38, "direct_absorption_at_589_nm_per_μm": 0, "efficiency_of_an_ideal_solar_cell_0.5_μm_thick_by_direct_absorption_percent": 0.0}, "ground_state": {"method": "r²SCAN", "program": "dft", "energy_above_hull_meV_per_atom": 15, "magnetic_order": "none"}, "notes_on_the_results": {"notes": ["Every transition is moved up by 1.25 eV, which makes the least direct gap 5.35 eV, as in HSE06. The band gap in HSE06 is 5.28 eV, and without phonons nothing is absorbed between the two.", "The transition across r²SCAN's least direct gap, at a point near k = (0, 0, 0.33), is weak: its Kane energy 2|p|²/m is 0.85 eV, as a mean over polarisations (1.3 across c and 0.00 along c). That is summed over the 2 transitions within about 0.03 eV of the lowest. The first transition at that point whose mean Kane energy is 1 eV or more lies 2.29 eV higher. But absorption is strong just above that gap, so the transition across the least direct gap doesn't describe the edge.", "The polarisations' onsets lie close together: their spread, from where one reaches 1 per μm to where all do, is 0.07 eV.", "Up to 12 eV, the mean ε₂, smoothed by 0.1 eV, has peaks of 4.9 at 5.6 eV, 6.1 at 7.2 eV, 3.4 at 9.1 eV and 3.0 at 10.4 eV."]}, "run_times": {"this_property": ["HSE06 single point with band energies (7 atoms, 4×4×4 k-mesh, bands at 3 k-points): 6 s on 16 vCPUs (Intel Xeon).", "r²SCAN single point with independent-particle optics (7 atoms, 6×6×6 k-mesh, 50 bands, k·p interpolation between the k-points): 31 s on 4 vCPUs (Intel Xeon).", "r²SCAN single point with independent-particle optics (7 atoms, 6×6×6 k-mesh, 1 k-point for the optics, 18 empty bands): 13 s on 4 vCPUs (Intel Xeon).", "Together these used 4.5 vCPU-minutes."]}}